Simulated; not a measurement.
{"formula": "Nd3Ga3Ge2O10S3", "space_group": "P-62c", "property": "relaxed structure and ground state", "method": {"name": "optB86b-vdW", "program": "VASP 6.6.1", "in_general": "The crystal is relaxed with density functional theory in VASP, a plane-wave PAW code, using optB86b-vdW, a nonlocal van der Waals functional, with spin. DFT starts from a learned potential's guess (PET-MAD or PET-OMat) where that lies near the starting structure, and from the starting structure too where the guess goes far. A few collinear magnetic orders are tried wherever a moment survives, and the relaxation keeps the starting symmetry unless such an order lowers it. All this is at 0 K, for perfectly ordered crystals, without zero-point energy, spin–orbit coupling or a Hubbard U. VASP gives the energies, forces and stresses, and our own optimiser moves the atoms and the cell, with the stress corrected for the finite cutoff.", "caveats": ["Holding 4f in the core can leave false steps in formation energy against La and Lu, which keep it in the valence. We haven't measured them in optB86b-vdW. A frozen 4f shell overstates the lanthanides' contraction. In our r²SCAN tests against measured cells, insulators' volumes were typically 2% too large with Pr or Nd and 1 to 2% too small with Dy to Tm, against 0.5% too large with Y, La or Lu.", "The starting structure is from Yan et al., Dalton Transactions, 2025, doi:10.1039/d5dt01100k, with one misprinted coordinate corrected.", "Our PAW files hold the 4f electrons of Nd in the core, as those of a trivalent ion, so its 4f moments and levels are left out unless a method treats that shell by name."]}, "notes": ["Nd is calculated as trivalent, with its 4f electrons held in the core, so their moment and levels are left out.", "Holding 4f in the core can leave false steps in formation energy against La and Lu, which keep it in the valence. We haven't measured them in optB86b-vdW. A frozen 4f shell overstates the lanthanides' contraction. In our r²SCAN tests against measured cells, insulators' volumes were typically 2% too large with Pr or Nd and 1 to 2% too small with Dy to Tm, against 0.5% too large with Y, La or Lu."], "values": {"volume_Å3_per_atom": 15.37, "density_g_per_cm3": 5.37, "formation_energy_eV_per_atom": -2.254, "band_gap_eV": 3.06, "magnetic_order_without_4f_moments": "none"}, "structure": {"cell": {"a": 10.069, "c": 7.354}, "sites": [["Nd", "6h", 0.0333, 0.3865, 0.25], ["Ga", "6g", 0.8079, 0, 0], ["Ge", "4f", "1/3", "2/3", 0.0036], ["O", "2c", "1/3", "2/3", 0.25], ["O", "6g", 0.1798, 0, 0], ["O", "12i", 0.1581, 0.5016, 0.5387], ["S", "6h", 0.022, 0.6888, 0.25]], "relaxed_in": "optB86b-vdW", "starting_structure": "a measured one, from a paper's table", "before_relaxation": {"space_group": "P-62c", "cell": {"a": 10.068, "c": 7.38}, "sites": [["Nd", "6h", 0.0252, 0.3821, 0.25], ["Ga", "6g", 0.8088, 0, 0], ["Ge", "4f", "1/3", "2/3", 0.0101], ["O", "2c", "1/3", "2/3", 0.25], ["O", "6g", 0.1778, 0, 0], ["O", "12i", 0.1594, 0.5029, 0.5357], ["S", "6h", 0.0183, 0.6896, 0.25]]}}, "notes_on_the_results": {"notes": ["Relaxed Nd₃Ga₃Ge₂O₁₀S₃: space group P-62c, 42 atoms in the primitive cell, 15.37 Å³ per atom, 5.37 g/cm³", "Neighbours: Nd has 7 O at 2.34 to 2.93 Å and 2 S at 3.10 Å [1 more S at 3.92 Å]. Ga has 2 O at 1.88 Å (113° apart) and 2 S at 2.27 Å [GaO₂S₂ tetrahedron, angles 104 to 113°]. Ge has 4 O (3 at 1.74 and 1 at 1.81 Å) [GeO₄, with angles of 100 and 117°]. O1 has 2 Ge at 1.81 Å (180° apart) and 3 Nd at 2.93 Å. O2 has 2 Ga at 1.88 Å (127° apart) and 2 Nd at 2.67 Å. O3 has 1 Ge at 1.74 Å and 2 Nd at 2.34 and 2.44 Å. S has 2 Ga at 2.27 Å (108° apart) and 2 Nd at 3.10 Å. The shortest Ga–Ga distance is 3.35 Å, Nd–Ge 3.44 Å, Nd–Ga 3.59 Å, Ge–Ge 3.62 Å and Nd–Nd 3.72 Å.", "Formation energy: −2.254 eV per atom, from double hcp Nd (space group P6_3/mmc), α-Ga (space group Cmce), Ge (space group Fd-3m), O₂ molecules and orthorhombic S₈ (space group Fddd).", "Magnetism: no moments survive from a start with parallel spins. Nd's 4f moment is left out, since its 4f electrons are held in the core.", "Band gap (optB86b-vdW): 3.06 eV. Whether it is direct is left open, since the calculated cell is nearly 2 copies of a smaller one, whose bands it folds together."]}, "run_times": {"this_calculation": ["The learned potential PET-OMat, first guess at the structure, which DFT may not use (42 atoms): 10 s on 4 vCPUs (Intel Xeon).", "VASP, optB86b-vdW single point, 2 runs (42 atoms): 4.8 min (12 k-points, spin-polarised, light settings) and 7.1 min (36 k-points) on 32 vCPUs (AMD EPYC).", "The learned potential PET-OMat, finite-difference Hessian to precondition DFT's relaxation (42 atoms): 14 s on 4 vCPUs (AMD EPYC).", "VASP, optB86b-vdW relaxation (42 atoms, 12 k-points, 4 steps): 12 min on 32 vCPUs (AMD EPYC).", "VASP, optB86b-vdW single point with band energies (42 atoms, 3×3×3 k-mesh, bands at 36 k-points): 18 min on 32 vCPUs (AMD EPYC).", "Together these used 22 vCPU-hours."]}}